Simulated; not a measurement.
{"formula": "LiAg2PS4", "space_group": "I-42m", "property": "point defect", "of": {"defect": "interstitial S"}, "method": {"name": "r²SCAN supercell at one k-point, searched from several starting structures in PBEsol, corrected for its size, and set against HSE06's band edges", "program": "VASP 6.6.1, with our DFT code for the band edges and the permittivity, and pydefect 0.10.1 for the correction"}, "notes": ["Charges from +2 to −2 were calculated, in a supercell of 48 atoms whose images lie 10.4 Å apart. There, at one mean-value k-point, away from Γ, VASP relaxed 17 defect structures with PBEsol, and then, with r²SCAN, the best at each charge that the defect held. A relaxation stops, often at its first step in the second functional, once it is predicted to gain under 4 meV more in the first or 8 meV in the second, and that gain is counted. One that runs out of steps may have up to 50 meV left. The size correction (after Kumagai and Oba) uses a static permittivity of 8.2 to 8.6 by axis.", "Each charge's spin was chosen at a k-point that splits degenerate levels, and in PBEsol unless another came close there, so a higher one may be the true one. Only its likeliest places were calculated, so a lower one may have been missed. Only the nearest neighbours are listed, so longer bonds may be left out.", "The remaining notes are on the crystal's structure and ground state.", "r²SCAN puts Cu's and Ag's filled d levels too high, so such a compound's gap is typically 0.6 to 1.1 eV too narrow, and can close."], "caution": "Some of these results are doubtful; see the notes after them.", "structure": {"cell": {"a": 5.605, "c": 10.832}, "sites": [["Li", "2a", 0, 0, 0], ["Ag", "4d", 0, 0.5, 0.25], ["P", "2b", 0, 0, 0.5], ["S", "8i", 0.2147, 0.2147, 0.393]], "relaxed_in": "r²SCAN", "starting_structure": "a calculated one from the Open Quantum Materials Database"}, "values": {"stable_charges": null, "transition_levels": null, "formation_energy_with_fermi_level_at_valence_band_top_eV": null, "formation_energy_with_fermi_level_in_mid_gap_eV": null}, "ground_state": {"method": "r²SCAN", "program": "our DFT code", "energy_above_hull_meV_per_atom": 22, "magnetic_order": "none"}, "notes_on_the_results": {"notes": ["The band edges are HSE06's, by our DFT code, 2.8 eV apart. Aligned by the mean electrostatic potential, HSE06's valence-band top lies 0.50 eV below r²SCAN's, and its conduction-band bottom 0.26 eV above r²SCAN's, whose gap is 2.01 eV with the supercell's settings. Unless it is said below, a deep level stays put while those edges move, so its depth changes by that edge's shift.", "The defect's levels aren't settled, since at a charge of −2 the whole cell rearranged. Started from the same rearrangement, the perfect supercell gains nothing that matters in PBEsol, so the rearrangement is the defect's own, and reaches too far for this cell.", "The study goes on without counting those runs of the defect, so none of the numbers below is settled. That leaves no calculated state at a charge of −2, though one there may be stable. It may lie far lower, so any formation energy below may be far too high, and any charge beyond those that were calculated is a guess. As the Fermi level rises through the gap, the defect's charge goes from +2 to +1, then 0, then −1. (+2/+1) lies 0.06 eV above the valence-band top and 2.70 eV below the conduction-band bottom. (+1/0) lies 0.55 eV above the valence-band top and 2.21 eV below the conduction-band bottom. (0/−1) lies 2.53 eV above the valence-band top and 0.23 eV below the conduction-band bottom. But one of the defect's orbitals is on the border between those that move with their band edge and those that don't, which leaves its level (+2/+1) unsettled.", "At a charge of −1, with one unpaired electron and 82% of the atoms' spin on three S and two Ag, it has 1 P at 2.14 Å, 2 Ag at 2.58 Å and 1 Li at 2.81 Å, and one Ag atom has moved 1.1 Å off its site. At a charge of 0, it has 1 S at 2.05 Å and 1 P at 2.06 Å, and one S atom has moved 1.1 Å away from it. At a charge of +1, with one unpaired electron and 48% of the atoms' spin on two S, it has 1 S at 1.95 Å. At a charge of +2, it has 1 S at 1.93 Å, and one S atom has moved 0.8 Å away from it.", "Formation energy, not settled: 1.24 eV with the Fermi level in mid-gap (0.63 eV at the valence-band top and 1.01 eV at the conduction-band bottom), under the conditions of growth that favour the defect most, with a chemical potential, counted from the element at 0 K, of 0.00 eV for S, in equilibrium with elemental S. Under the conditions that favour it least, it costs 0.29 eV more. These energies put the crystal 22 meV per atom above its competing phases of other formulas, which is within the functional's error, so it is taken as level with them, which narrows the chemical potentials' range or fixes them.", "At a charge of +1 the defect can capture an electron from the conduction-band bottom, which frees 2.21 eV. Its luminescence isn't settled, since its levels aren't, so these numbers are only for information. The atoms then move, by 13.3 amu^½ Å in mass-weighted distance, and give 0.49 eV to phonons, so the emission peaks at 1.72 eV. Of that relaxation, 0.12 eV is the correction for the cell's size, mostly for the ions' polarisation beyond it. The motion and its forces are only those within the cell. By the forces that set off that motion, the phonons' mean energy is 30 meV, and so the Huang–Rhys factor is 16. That makes the band 0.28 eV wide at half its height in the cold, and 0.39 eV at 300 K. The two states' parabolas cross 1.5 eV up, which is the classical barrier to capture without light. Any error in HSE06's gap passes into these energies.", "At a charge of −2 at least one starting structure didn't settle, or rearranged the whole cell, and is left out. That near the valence-band top, and at so high a charge, (+2/+1) may not lie in the gap at all, given the error of the correction for the cell's size.", "These further numbers aren't settled. A state at a charge of −2 isn't counted, since the whole cell rearranged. If it is counted, then by r²SCAN's own states, at +2, +1, 0, −1 and −2, (0/−2) lies 0.78 eV below the conduction-band bottom."], "on_the_method": {"known_error": "This sort of defect wasn't checked systematically, but donors' levels deeper than 0.1 eV were 0.4 eV from measured ones on average, and anion vacancies' 0.6 eV; formation energies were 0.5 eV off for Schottky and Frenkel pairs, nearly all in halides, and a like calculation of neutral oxygen vacancies was 0.8 eV off."}}, "run_times": {"this_property": ["Our DFT code, r²SCAN single point (8 atoms, 75 k-points): 4 s on 4 vCPUs (AMD EPYC).", "Our DFT code, HSE06 single point with band energies (8 atoms, 75 k-points, bands at 3 k-points): 31 s on 16 vCPUs (AMD EPYC).", "Our DFT code, r²SCAN single point with band energies (8 atoms, 5×5×5 k-mesh, bands at 4 k-points): 5 s on 4 vCPUs (AMD EPYC).", "Our DFT code, r²SCAN DFPT Γ-point phonons, permittivity and Born charges with their ground state (8 atoms, 5×5×5 k-mesh, further k-points of its own for the field's response): 17 s on 16 vCPUs (AMD EPYC).", "pydefect, finite-size charge corrections, 17 runs: 2 to 3 s each on 4 vCPUs (AMD EPYC), summing to 37 s.", "Its runs, timed or not, include those on the perfect crystal, and any on an element, but not those behind its hull of competing phases."]}}